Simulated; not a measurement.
{"formula": "RbCl", "space_group": "Fm-3m", "property": "the gap in a hybrid made for molecules, with unscreened exchange at long range", "method": {"name": "a long-range corrected hybrid, starting from the crystal as relaxed in r²SCAN+rVV10", "program": "dft", "settings": {"hybrid": "CAM-B3LYP"}, "run_in": "CAM-B3LYP", "as_run": ["The DFT code calculated the crystal as relaxed in r²SCAN+rVV10, with no atom moved, in CAM-B3LYP, which has 19% exact exchange at short range and 65% at long range, with parameters fitted to molecules."], "in_general": "CAM-B3LYP (Yanai et al., 2004) and LC-ωPBE (Vydrov and Scuseria, 2006) lack a crystal's screening. Spin–orbit coupling and zero-point motion are left out. Allowing for those, in our tests CAM-B3LYP's gaps were 1 to 3 eV too wide in semiconductors and main-group oxides, and LC-ωPBE's 4 to 5, reaching 5 and 7 with partly filled d shells. CAM-B3LYP was within about 1 eV in alkali halides and alkaline-earth fluorides. The DFT code gives the levels and the moments. Our own scripts find the band edges, taking levels between the k-mesh's points from a like hybrid of shorter range."}, "notes": ["The DFT code calculated the crystal as relaxed in r²SCAN+rVV10, with no atom moved, in CAM-B3LYP, which has 19% exact exchange at short range and 65% at long range, with parameters fitted to molecules."], "structure": {"cell": {"a": 6.547}, "sites": [["Rb", "4a", 0, 0, 0], ["Cl", "4b", 0.5, 0.5, 0.5]], "relaxed_in": "r²SCAN+rVV10", "starting_structure": "a measured one from the Crystallography Open Database"}, "values": {"band_gap_by_CAM-B3LYP_in_eV": 9.2}, "notes_on_the_results": {"notes": ["Band gap (CAM-B3LYP): 9.20 eV, direct, at Γ. r²SCAN+rVV10's own gap is 5.53 eV, and direct."]}, "run_times": {"this_calculation": ["CAM-B3LYP single point (2 atoms, 4×4×4 k-mesh): 2 s on 16 vCPUs (Intel Xeon)."]}}